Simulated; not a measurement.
{"material": "amorphous Al₅₀Nb₃₅Ti₁₅ oxide", "nominal_atomic_percent": {"Al": 17.09, "Nb": 11.97, "O": 65.81, "Ti": 5.13}, "how_its_cells_were_made": "The learned potential PET-MAD-S 1.6 cooled 6 melts of about 100 atoms (starting temperature 3300 to 3900 K) at 73 to 86 K/ps, with its pressure corrected to DFT's, to 45% of their starting temperature, and then to 300 K in a few ps. VASP, in r²SCAN+rVV10 without spin, then relaxed each glass's atoms and volume at 0 K. Springs kept the hot anions from pairing. So fast a quench leaves more disorder than a real glass has, and the composition may really crystallise or unmix.", "cell": "Number 1 of 6. One cell's values scatter about the glass's.", "atoms_in_the_cell": {"Al": 18, "Nb": 12, "O": 67, "Ti": 5}, "structure": {"method": "A learned potential's quench, last relaxed in r²SCAN+rVV10 by our DFT code.", "cubic_cell_side_angstrom": 10.995, "positions_angstrom": {"Al": [[8.09, 8.83, 6.94], [3.64, 5.05, 0.54], [4.5, 6.67, 9.18], [5.11, 9.36, 3.46], [6.57, 5.88, 7.05], [0.28, 5.27, 0.3], [7.63, 3.29, 8.62], [2.45, 7.28, 1.16], [4.6, 4.12, 8.38], [5.86, 0.39, 1.52], [5.54, 7.73, 1.27], [3.27, 2.06, 1.15], [6.8, 8.08, 9.43], [10.11, 7.84, 9.21], [9.0, 6.8, 5.26], [3.34, 10.03, 1.47], [6.16, 6.2, 3.96], [3.87, 5.44, 5.82]], "Nb": [[1.62, 0.53, 3.68], [9.12, 0.46, 1.62], [2.23, 9.22, 9.03], [9.12, 7.8, 1.03], [9.69, 1.54, 4.7], [9.52, 4.99, 3.16], [6.75, 0.44, 4.98], [10.82, 9.37, 6.17], [4.51, 3.18, 3.57], [10.78, 4.66, 8.12], [2.17, 2.39, 6.42], [2.15, 8.02, 4.38]], "O": [[2.99, 0.75, 5.4], [3.89, 5.49, 7.56], [6.32, 4.23, 7.8], [3.2, 8.83, 5.87], [10.2, 5.62, 4.84], [8.88, 2.26, 1.33], [8.08, 1.79, 5.62], [6.92, 9.46, 8.32], [6.03, 6.9, 8.33], [1.98, 5.74, 0.38], [9.71, 6.93, 2.49], [2.56, 8.85, 0.36], [5.57, 0.68, 6.72], [0.37, 8.96, 9.91], [9.59, 3.23, 3.96], [8.46, 0.49, 3.55], [0.7, 7.73, 5.49], [5.36, 9.82, 5.18], [1.61, 7.62, 2.62], [5.64, 2.13, 4.47], [3.01, 7.57, 9.01], [3.02, 6.42, 4.69], [3.76, 3.7, 1.59], [9.07, 4.01, 7.88], [1.71, 10.9, 1.75], [1.08, 9.95, 4.55], [7.93, 4.69, 2.02], [7.49, 10.96, 0.88], [7.96, 6.96, 6.73], [7.32, 7.64, 1.32], [10.7, 6.48, 8.19], [3.71, 2.72, 7.86], [1.2, 9.39, 7.5], [10.79, 0.83, 3.06], [5.58, 5.93, 5.62], [5.07, 1.02, 9.47], [10.5, 0.68, 0.19], [1.09, 3.9, 6.94], [7.87, 6.07, 4.14], [5.57, 7.67, 3.24], [7.68, 10.23, 5.98], [4.11, 6.6, 1.29], [3.5, 3.74, 5.21], [3.63, 10.32, 8.17], [6.07, 10.87, 3.22], [5.09, 9.43, 1.52], [10.38, 6.74, 10.89], [10.79, 4.63, 1.83], [6.01, 2.22, 1.73], [1.72, 1.32, 7.78], [4.43, 5.0, 9.96], [7.6, 1.55, 8.46], [3.31, 9.65, 3.28], [8.47, 7.93, 9.96], [0.17, 4.24, 9.85], [5.42, 7.76, 10.45], [10.31, 0.17, 5.99], [2.77, 2.38, 10.5], [9.95, 9.53, 1.3], [9.29, 8.52, 5.32], [5.39, 4.75, 3.32], [2.02, 10.93, 10.06], [9.66, 8.92, 7.78], [7.36, 3.67, 10.31], [0.88, 1.97, 4.95], [4.15, 0.56, 1.0], [2.97, 1.86, 2.96]], "Ti": [[0.62, 10.35, 0.25], [7.39, 3.28, 1.05], [6.33, 0.35, 8.33], [3.96, 10.37, 6.26], [3.23, 1.29, 9.17]]}}, "density": {"method": "The volume that VASP's r²SCAN+rVV10 gave after the learned potential's quench.", "known_error": "It was 4% from the measured density (root mean square) in 45 oxide glasses and dense films.", "g_per_cm3": 3.64}, "thermal_conductivity": {"method": "Calculated by the harmonic theory of Allen and Feldman, in r²SCAN+rVV10 without spin, by our plane-wave PAW DFT code. That relaxed the cell's atoms again at its volume, to 0.003 eV/Å, and found its force constants by perturbation theory, at 500 eV and Γ. They were interpolated to 4×4×4 wavevectors, with the long-ranged forces of the Born charges. A mode's diffusivity sums its couplings to the others by the heat flux, and we gave that sum's delta function a Gaussian's standard deviation of 1.3 meV, which is four spacings of the lower half of the modes. The modes have Bose–Einstein statistics, and the structure is frozen at every temperature. Anharmonicity, the long free paths of sound waves, any electrons' heat and a film's interfaces are left out.", "known_error": "It usually reads low, and it failed its check on films. For about 55 bulk oxide glasses at room temperature, it gave a median 0.8 of the measured value, and 0.65 to 1.1 for eight in ten. About a quarter of those were measured as diffusivities, which we multiplied by our own heat capacities. For 19 oxide and nitride films the median was 0.8 too, but that range was 0.5 to 1.6, and it predicted the changes between one laboratory's films no better than assuming none. In–Zn and In–Ga–Zn oxides read 0.45 to 0.75, and no oxide of Hf or Zr could be checked. Other temperatures are nearly unchecked, and the cold values can be much lower still, as Si₃N₄'s was at 100 K.", "at_300_k_w_per_m_k": 0.953, "along_x_y_and_z_at_300_k_w_per_m_k": [0.985, 0.913, 0.959], "by_temperature_w_per_m_k": {"100 K": 0.432, "150 K": 0.626, "200 K": 0.769, "250 K": 0.874, "300 K": 0.953, "400 K": 1.06, "500 K": 1.12, "600 K": 1.15}}, "dielectric_response": {"method": "Perturbation theory in r²SCAN+rVV10 by our DFT code, on a shifted 2×2×2 mesh, with the ions' part from the harmonic modes at Γ. One soft mode can dominate that part in a cell.", "known_error": "These weren't themselves checked against measurements. In 356 oxide cells both constants were a median 2% above those of a method in VASP, whose static constant erred by about 25% against measured oxides. That one was 1.6 to 1.8 times too high for five of nine films with much La or Zr, and only 0.4 to 0.6 of the four highest measured constants, those of Nb₂O₅, SrTa₂O₆, LaLuO₃ and a bismuth borate.", "electronic_dielectric_constant": 3.69, "static_dielectric_constant": 13.2, "mean_born_charges_e": {"Al": 3.04, "Nb": 5.7, "O": -2.16, "Ti": 4.36}}, "run_times": ["r²SCAN+rVV10 relaxation, perturbation theory with a field and Allen–Feldman sums in our DFT code (102 atoms): 466 s on 16 vCPUs (AMD EPYC)."]}